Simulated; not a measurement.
{"formula": "TiTaMo", "space_group": "Cm", "property": "relaxed structure and formation energy", "method": {"name": "r²SCAN", "program": "dft", "known_error": "On alloys and other crystals with few anions or none in our tests, it missed measured formation enthalpies by 0.05 eV per atom and volumes by 1.5% on average. Its competing phases and elements may have used any of our builds. Put on one zero, their energies agreed within 0.13 meV per atom in nine of ten, but about one magnetic run in fifty ended in another state."}, "notes": ["A learned potential took the relaxation's first steps, and DFT finished it. No distortion of lower symmetry was looked for, except any that an order of spins or orbitals brings, so the crystal may be unstable against one.", "The values with spin–orbit coupling rest on a further run, with no atom moved. All the others leave it out.", "The hull is built from a list of measured and predicted phases of these elements, in the same method. Most of those were relaxed by a learned potential and then loosely by DFT, which in a few left the potential's cell as it was.", "In our tests the cohesive energies of 22 transition metals missed by 0.4 eV per atom on average, and a compound carries its elements' errors in proportion.", "The states at the Fermi level are averaged over about 0.1 eV.", "A label such as Ti1 counts that element's sites, in the structure's order.", "The formation energy is relative to ω-Ti (lower in r²SCAN than its usual form), bcc Ta and bcc Mo."], "structure": {"cell": {"a": 9.725, "b": 4.473, "c": 5.64, "beta": 125.13}, "sites": [["Ti", "2a", 0, 0, 0], ["Ti", "2a", 0.3438, 0, 0.1618], ["Ta", "2a", 0.0365, 0, 0.5297], ["Ta", "2a", 0.6929, 0, 0.3661], ["Mo", "2a", 0.3578, 0, 0.6813], ["Mo", "2a", 0.6772, 0, 0.8489]], "relaxed_in": "r²SCAN", "before_relaxation": {"source": "a calculated one from the Alexandria database", "space_group": "Cm", "cell": {"a": 9.746, "b": 4.492, "c": 5.645, "beta": 125.04}, "sites": [["Ti", "2a", 0, 0, 0], ["Ti", "2a", 0.3426, 0, 0.1622], ["Ta", "2a", 0.0333, 0, 0.5278], ["Ta", "2a", 0.6914, 0, 0.3636], ["Mo", "2a", 0.3559, 0, 0.6807], ["Mo", "2a", 0.6764, 0, 0.8479]]}}, "values": {"formation_energy_eV_per_atom": -0.099, "energy_above_hull_meV_per_atom": 34, "cohesive_energy_eV_per_atom": 6.19, "band_gap_eV": 0.0, "states_at_fermi_level_per_eV_per_atom": 1.13, "unenhanced_sommerfeld_coefficient_mJ_per_K2_per_mol_of_atoms": 2.67, "density_g_per_cm3": 10.75, "volume_Å3_per_atom": 16.72, "magnetic_order": "none", "formation_energy_with_spin_orbit_eV_per_atom": -0.103, "band_gap_with_spin_orbit_eV": 0.0, "states_at_fermi_level_with_spin_orbit_per_eV_per_atom": 1.13, "dimensions_of_bonding": 3, "is_polar": true, "nearest_neighbours_Å": {"Mo–Mo": 2.68, "Ta–Mo": 2.7, "Ti–Mo": 2.7}, "neighbours": {"Ti1": "6 Mo (3 at 2.70 to 2.74 and 3 at 3.22 to 3.39 Å), 5 Ta at 2.80 to 3.07 Å and 3 Ti (1 at 2.92 and 2 at 3.12 Å)", "Ti2": "5 Mo (4 at 2.73 to 2.85 and 1 at 3.33 Å), 6 Ta (3 at 2.89, 1 at 3.06 and 2 at 3.23 Å) and 3 Ti (1 at 2.92 and 2 at 3.12 Å)", "Ta1": "6 Mo (3 at 2.70 to 2.72 and 3 at 3.23 to 3.39 Å), 5 Ti at 2.80 to 3.06 Å and 3 Ta (1 at 2.91 and 2 at 3.13 Å)", "Ta2": "5 Mo (4 at 2.73 to 2.83 and 1 at 3.32 Å), 6 Ti (3 at 2.89, 1 at 3.07 and 2 at 3.23 Å) and 3 Ta (1 at 2.91 and 2 at 3.13 Å)", "Mo1": "3 Mo (1 at 2.68 and 2 at 3.30 Å), 5 Ti (4 at 2.70 to 2.85 and 1 at 3.39 Å) and 6 Ta (3 at 2.72 to 2.73 and 3 at 3.23 to 3.32 Å)", "Mo2": "3 Mo (1 at 2.68 and 2 at 3.30 Å), 5 Ta (4 at 2.70 to 2.83 and 1 at 3.39 Å) and 6 Ti (3 at 2.73 to 2.74 and 3 at 3.22 to 3.33 Å)"}, "lowest_mixture_of_other_formulas": [{"formula": "TaMo", "space_group": "Pm-3m", "share_of_atoms": 0.667, "formation_energy_eV_per_atom": -0.199, "structure_is_from": "OQMD"}, {"formula": "Ti", "share_of_atoms": 0.333}], "energy_above_that_mixture_meV_per_atom": 34}, "notes_on_the_results": {"notes": ["Another structure of this formula, one from OQMD in space group C2/m, lies 27 meV per atom below the crystal. That structure has a formation energy of −0.126 eV per atom and 16.7 Å³ per atom, and is listed with 6 atoms in its primitive cell. On its own mesh of k-points, that structure's gap is zero in r²SCAN.", "No lower state came from starting with parallel or opposed spins."]}, "run_times": {"relaxation_and_ground_state": ["The learned potential PET-MAD, first guess at the structure, which DFT may not use (6 atoms): 9 s on 4 vCPUs (AMD EPYC).", "r²SCAN single point, 14 runs (6 atoms): from 23 s (384 k-points, light settings) to 57 s (972 k-points) on 4 vCPUs (Intel Xeon), summing to 11 min.", "r²SCAN single point, 4 runs (12 atoms, 192 k-points, spin-polarised, light settings): 19 to 39 s each on 16 vCPUs (Intel Xeon), summing to 1.9 min.", "r²SCAN relaxation, 2 runs (6 atoms): 16 s (384 k-points, 8 steps) and 26 s (972 k-points, 5 steps) on 16 vCPUs (Intel Xeon).", "r²SCAN single point with band energies (6 atoms, 480 k-points, bands at 578 k-points): 14 s on 16 vCPUs (Intel Xeon).", "r²SCAN single point with density of states (6 atoms, 240 k-points, 1,920-point k-mesh for the density of states): 13 s on 16 vCPUs (Intel Xeon).", "r²SCAN+SOC single point with density of states (6 atoms, 240 k-points, 1,920-point k-mesh for the density of states): 58 s on 16 vCPUs (Intel Xeon).", "Together these used 1.8 vCPU-hours."]}}